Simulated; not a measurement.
{"formula": "EuGa2Al2", "space_group": "I4/mmm", "property": "plasma frequency and Fermi velocity", "method": {"name": "r²SCAN", "program": "The DFT code and BoltzTraP2 26.3.1", "known_error": "In our tests on 28 metals, its plasma frequencies missed the measured ones by 13% in the median and were mostly too high, most of all in the magnets Fe and FeSn, at 1.7 and 2.6 times the measured."}, "notes": ["BoltzTraP2 interpolated the bands from 3112 irreducible k-points. The sums over the Fermi surface are at 300 K, without spin–orbit coupling. The plasma frequency is Drude's, unscreened. All electrons are taken to have one mean free path λ, which isn't calculated. Correlations that make electrons heavier are left out.", "These are the figures of the magnetic order that is given, and can change much with that order.", "The remaining notes are on the crystal's structure and ground state.", "r²SCAN puts Eu's filled 4f levels too high, which narrows the gap of a compound of divalent Eu or closes it, and its volume can be 5% too small.", "r²SCAN can choose the wrong magnetic order in a metal."], "values": {"plasma_frequency_eV": 3.8, "rms_fermi_velocity_1e5_m_per_s": 6.02, "resistivity_times_mean_free_path_1e-16_ohm_m2": 22.7, "lowest_plasma_frequency_eV": 3.02, "highest_plasma_frequency_eV": 4.14, "resistivity_times_mean_free_path_along_best_axis_1e-16_ohm_m2": 20.5, "resistivity_times_mean_free_path_along_worst_axis_1e-16_ohm_m2": 28.9, "spin_polarisation_of_current_percent": -13}, "structure": {"cell": {"a": 4.275, "c": 10.918}, "sites": [["Eu", "2a", 0, 0, 0], ["Ga", "4e", 0, 0, 0.3861], ["Al", "4d", 0, 0.5, 0.25]], "relaxed_in": "r²SCAN", "starting_structure": "a calculated one from the Materials Project"}, "ground_state": {"method": "r²SCAN", "program": "dft", "energy_above_hull_meV_per_atom": 0, "magnetic_order": "ferromagnetic"}, "notes_on_the_results": {"notes": ["The plasma frequency is 4.14 eV in the ab plane and 3.02 along c, with a root mean square of 3.80.", "The resistivity times λ is 20.5 × 10⁻¹⁶ Ω m² in the ab plane and 28.9 along c, with a harmonic mean of 22.7.", "The mean plasma frequency is 2.50 eV for the majority spin and 2.87 eV for the minority spin, which add in squares. In these sums the two spins have 0.19 and 0.12 states per eV and atom, with root-mean-square velocities of 5.03 and 7.35 × 10⁵ m/s. With one relaxation time, the current's spin polarisation is 13%, in favour of the minority spin."]}, "run_times": {"this_property": ["r²SCAN single point with band energies (5 atoms, 1,024 k-points, bands at 89 k-points, spin-polarised): 16 s on 4 vCPUs (AMD EPYC).", "r²SCAN single point with band energies, 11 runs (5 atoms, 1,024 k-points, spin-polarised): from 9 s (bands at 180 k-points) to 19 s (bands at 1,037 k-points) on 16 vCPUs (AMD EPYC), summing to 2.7 min.", "BoltzTraP2, band interpolation and Boltzmann transport, 5 runs (5 atoms, 10 bands): from 22 s (89 irreducible k-points) to 95 s (3,112 irreducible k-points) on 4 vCPUs (Intel Xeon), summing to 3.3 min.", "Together these used 58 vCPU-minutes."]}}